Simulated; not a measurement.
{"formula": "TiSnO4", "space_group": "Cm", "property": "point defect", "of": {"defect": "Al on Sn's site", "site": ["Sn", "2a", 0.6761, 0, 0.1499]}, "method": {"name": "HSE06 supercell at one k-point, with the atoms held where r²SCAN left them after a search in PBEsol, and corrected for its size", "program": "VASP 6.6.1, with our DFT code for the band gap and the permittivities, and pydefect 0.10.1 for the correction", "known_error": "Only two deep acceptors' levels were checked, which were 0.06 and 0.13 eV deeper than measured; it binds localised holes less deeply than our study in r²SCAN, by up to 2 eV in the widest gaps."}, "notes": ["Charges from +1 to −1 were calculated, in a supercell of 90 atoms whose images lie 9.9 Å apart. There, at one mean-value k-point, away from Γ, VASP relaxed twelve defect structures with PBEsol, and then, with r²SCAN, the best at each charge that the defect held. A relaxation stops, often at its first step in the second functional, once it is predicted to gain under 4 meV more in the first or 8 meV in the second, and that gain is counted. One that runs out of steps may have up to 50 meV left. The size correction (after Kumagai and Oba) uses a static permittivity of 19 to 59 by axis. Of three sites it is on the one that is lowest at a charge of −1, by 0.02 and 0.06 eV in PBEsol. Its other charges were started only there, and on another site its levels may differ.", "VASP then ran HSE06 on three of the defect's structures and on the perfect cell, with the atoms held. Those are the states that were stable in r²SCAN or might become so, and the hybrid hasn't tested any other charge. The valence-band top is the perfect cell's highest level, moved by r²SCAN's step from its k-point to the true top, and the gap of 3.7 eV is HSE06's by our DFT code. These values leave out spin–orbit coupling, which hardly changes the ground state's gap.", "This Al has no valence electron left to give once the defect's charge is −1, so at +1 the further holes are on the host's atoms. Only the nearest neighbours are listed, so longer bonds may be left out.", "In such a compound of Ti, HSE06's gap may be too wide as well as too narrow, and the levels' depths err with it.", "The remaining notes are on the crystal's structure and ground state.", "The gap in r²SCAN is typically 20 to 30% too narrow, by our tests."], "caution": "Some of these results are doubtful; see the notes after them.", "values": {"host_band_gap_eV": 3.67, "stable_charges": [1, -1], "further_charges_may_be_stable": true, "transition_levels": [{"charges": "+1/-1", "above_valence_band_eV": 0.53, "below_conduction_band_eV": 3.14}]}, "structure": {"cell": {"a": 9.078, "b": 6.603, "c": 7.346, "beta": 112.33}, "sites": [["Ti", "2a", 0, 0, 0], ["Ti", "2a", 0.02, 0, 0.5073], ["Ti", "2a", 0.3414, 0, 0.8175], ["Sn", "2a", 0.343, 0, 0.317], ["Sn", "2a", 0.6761, 0, 0.1499], ["Sn", "2a", 0.6811, 0, 0.6532], ["O", "2a", 0.1153, 0, 0.7772], ["O", "2a", 0.2446, 0, 0.5303], ["O", "2a", 0.4383, 0, 0.1052], ["O", "2a", 0.5667, 0, 0.8463], ["O", "2a", 0.7909, 0, 0.4534], ["O", "2a", 0.9136, 0, 0.1893], ["O", "4b", 0.0144, 0.297, 0.4802], ["O", "4b", 0.1692, 0.1922, 0.1442], ["O", "4b", 0.351, 0.3019, 0.829]], "relaxed_in": "r²SCAN", "starting_structure": "a calculated one from the Materials Project"}, "ground_state": {"method": "r²SCAN", "program": "our DFT code", "energy_above_hull_meV_per_atom": 34, "magnetic_order": "none"}, "notes_on_the_results": {"notes": ["As the Fermi level rises through the gap, the defect's charge goes from +1 to −1. (+1/−1) lies 0.53 eV above the valence-band top and 3.14 eV below the conduction-band bottom. It takes more than one electron at once, but there the charge 0 lies 0.06 eV higher, so near that a negative U isn't shown.", "Counting from the valence-band top, the study from r²SCAN's energies, in the same gap, has (+1/0) unsettled at 0.16 eV; (0/−1) at 0.58 eV. That study's energy at a charge of 0 isn't plain r²SCAN's, whose self-interaction tends to spread a carrier. The trapped hole's energy is taken from its orbital, as calculated in the same structure without that carrier.", "At a charge of −1, it has 6 O at 1.92 to 1.95 Å, where Sn had 6 O at 2.03 to 2.07 Å. At a charge of +1, it has 6 O at 1.85 to 2.24 Å, where Sn had 6 O at 2.03 to 2.07 Å, and one O atom has moved 1.0 Å towards the defect's site, and two O have formed a bond of 1.50 Å.", "At a charge of +1, HSE06 leaves a force of 0.9 eV/Å, net of any in the perfect cell, on an atom, so that state might gain up to some tenths of an eV by relaxing. With self-interaction taken out, the study in r²SCAN traps a hole 0.58 eV from the valence-band top, at a charge of 0. Methods can differ by half an eV or more on such a carrier, even on one structure.", "The remaining notes are on the crystal's structure and ground state.", "Another structure of this formula, one from the Materials Project in space group Cmmm, lies 9 meV per atom below the crystal."]}, "run_times": {"this_property": ["Our DFT code, r²SCAN single point (18 atoms, 48 k-points): 13 s on 4 vCPUs (AMD EPYC).", "Our DFT code, HSE06 single point (18 atoms, 48 k-points): 56 s on 16 vCPUs (AMD EPYC).", "Our DFT code, r²SCAN single point with band energies (18 atoms, 100 k-points, bands at 4 k-points): 22 s on 4 vCPUs (AMD EPYC).", "Our DFT code, r²SCAN DFPT Γ-point phonons, permittivity and Born charges with their ground state (18 atoms, 75 k-points, further k-points of its own for the field's response): 65 s on 16 vCPUs (AMD EPYC).", "pydefect, finite-size charge corrections, 20 runs: 2 to 4 s each on 4 vCPUs, summing to 54 s.", "Its runs, timed or not, include those on the perfect crystal, and the semilocal search for the defect's structures."]}}